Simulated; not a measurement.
{"formula": "V2O3F", "space_group": "Amm2", "property": "a calculation that gave no result", "of": {"calculation": "a fit to the energies of spin orders", "settings": {"transition": "Curie"}}, "method": {"name": "a fit to the energies of spin orders, for the crystal as relaxed in r²SCAN+U (U = 1 eV on V)", "program": "The DFT code for the ground state"}, "notes": ["The remaining notes are on the crystal's structure and ground state.", "In our tests on oxides, the gap in r²SCAN with a U missed measured ones by 0.5 eV on average, and was about as often too wide as too narrow.", "r²SCAN+U can choose the wrong magnetic order, or give one to a crystal that really has none."], "structure": {"cell": {"a": 8.885, "b": 6.28, "c": 6.844}, "sites": [["V", "2a", 0, 0, 0], ["V", "2b", 0.5, 0, 0.4529], ["V", "4c", 0.1671, 0, 0.4469], ["V", "4c", 0.3329, 0, 0.898], ["O", "2a", 0, 0, 0.2524], ["O", "4c", 0.334, 0, 0.6435], ["O", "4e", 0.5, 0.1937, 0.9438], ["O", "8f", 0.1663, 0.1934, 0.9483], ["F", "2a", 0, 0, 0.6419], ["F", "4c", 0.3325, 0, 0.2513]], "relaxed_in": "r²SCAN+U (U = 1 eV on V)", "starting_structure": "a calculated one from the Materials Project"}, "ground_state": {"method": "r²SCAN+U", "program": "dft", "energy_above_hull_meV_per_atom": 2, "magnetic_order": "ferromagnetic"}, "notes_on_the_results": {"notes": ["The calculation in r²SCAN+U (U = 1 eV on V) gave no ordering temperature. The couplings were to be fitted to the energies of collinear orders. 13 runs were made, in cells of up to 36 atoms, of which 4 are left out, for moments that changed their sizes or directions. The k-meshes have 72 to 100 points. That leaves too few to fix the couplings, so there are no values. Spins that turn over or change size with their order don't follow a Heisenberg model."]}, "run_times": {"this_calculation": ["r²SCAN+U single point, 6 runs (18 atoms, 100 k-points, spin-polarised): 52 to 74 s each on 4 vCPUs (Intel Xeon), summing to 6.6 min.", "r²SCAN+U single point, 7 runs (spin-polarised): from 17 s (18 atoms, 100 k-points) to 56 s (36 atoms, 72 k-points) on 16 vCPUs, summing to 3.5 min.", "Together these used 82 vCPU-minutes."]}}